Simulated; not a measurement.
{"step": "Ta(NH2)F2* → TaF2* + NH2*", "face": "ε-TaN(10-11)", "about": "Part of a network of reactions for the thermal atomic layer deposition of TaN on itself. The slab was cut from the crystal at rev-vdW-DF2's lattice (a = 5.210, c = 2.913 Å), and is 9.2 Å thick, with its lowest 58% of atoms held and N outermost. In rev-vdW-DF2 it had the lowest surface energy of 12 endings with the film's own formula, of 4 low-index faces that aren't polar, each in its smallest cell. In rev-vdW-DF2's tests of this slab with Cl, CO and an adatom, a finer k-mesh than the energies' moved an energy of adsorption by up to 0.02 eV (0.7%), a wider cell (where the site was the same) by 0.006 eV (0.3%), and more held layers by 0.03 eV (1.1%), where the percentages are of those energies' mean size. Vibrations are taken on a rigid slab, so by the reduced mass the stretch of a bond to one of its N, other than H's, can be a quarter or more too low. The film is taken to be this form of the crystal, though it may grow in another, or be amorphous.", "method": "Plane-wave PAW DFT in our DFT code. rev-vdW-DF2 made the structures and vibrations, from starts that learned potentials proposed, and r²SCAN+rVV10, optB88-vdW and RPBE are single points on those structures. optB88-vdW is close kin to rev-vdW-DF2, so their agreement shows little, and RPBE has no dispersion, so it binds large fragments too weakly. A star marks what is adsorbed. Each fragment is alone in its cell on a clean face, where a film that grows is crowded and rough. Energies are electronic, with no zero-point energy unless they say so. The slab is Ta48N48, with its lowest 56 atoms held, in a cell of 1.12 nm² by 25 Å, with a dipole correction. Its k-mesh is 2×2 shifted for structures and 3×3 shifted for energies, which are extrapolated from a Gaussian smearing of 0.2 eV. Each energy had a search for lower electronic states. rev-vdW-DF2's also tested for a magnet, and the other methods have spin only where it found one. Wavenumbers are with the slab held still, so by the reduced mass the stretch of a bond to one of its atoms is too low, by up to about half where that atom is much the lighter. Reactants and products are each at their lowest found, and apart, from runs that aren't among those timed here. Atoms count as bonded within 1.22 times the sum of their covalent radii plus 0.1 Å, and hollows of different stacking aren't told apart.", "search": "The learned potential PET-MAD began 18 scans and 40 guesses with the bonds half made, and refined the lowest, which it also tried at 24 other places. Another learned potential climbed from 32 copies of the lowest tops. DFT tried 3 of the lowest paths, and a lower one may exist. Moves between sites and conformers are taken to be faster than the step. One calculator jumped between all these structures, which is the likely cause of any warning on its trajectory's energy.", "known_errors": ["Against 15 barriers of small molecules on Ru, Rh, Ir and NiAl, derived from measurements (three are those of functionals that match molecular beams, one of them RPBE), the mean absolute error was 0.41 eV (46% of the mean size) in rev-vdW-DF2, 0.50 (55%) in r²SCAN+rVV10, 0.35 (39%) in optB88-vdW and 0.16 (18%) in RPBE. On average rev-vdW-DF2 put the 7 from the gas 0.56 eV (77%) too low, the 5 splittings on the surface 0.29 eV (31%) too low and the 3 recombinations 0.28 eV (22%) too high. In rev-vdW-DF2, 29 differences between them of over 0.2 eV (0.87 on average) were 58% off, and 86% had the right sign. So rev-vdW-DF2 missed our pass mark (0.2 eV and 25%, with differences under 50% off and 85% right in sign). RPBE met it. Trends between faces are barely tested. No measured case had a halogen, a precursor or a large ligand, or was on Mo or a silicide.", "In all 26 whole reactions that were checked against tabulated enthalpies (of metal halides, carbonyls and RuO₄), all four methods put the way from the gaseous precursor to the film too far uphill, by a mean 1.6 to 1.9 eV a molecule (47% to 57% of the mean size). Their spread doesn't show this error, and how it's shared among the steps is unknown.", "A random 162 steps were searched again on PET-MAD alone, about three times as hard and from another seed. In rev-vdW-DF2 its top was over 0.1 eV lower (about 14% of a typical barrier) in 24, and that much higher in 11. Only 10 of the lower ones were converged saddles that lead to the products, and those were at most 0.5 eV lower.", "As a test of the program alone, VASP made r²SCAN+rVV10 single points on the same structures for 1099 steps of smaller fragments without spin. Its barriers differed from our DFT code's by a mean 0.004 eV (0.6% of their mean size), and by at most 0.03."], "outcome": "The top is a saddle that was converged on DFT's forces, with a negative curvature along its mode. DFT relaxations from its two sides gave the structures before and after it. Those could stop at 0.05 eV/Å, so either may be a shelf and no true minimum.", "top_above_the_reactants_eV": {"rev-vdW-DF2": 0.56, "r²SCAN+rVV10": 0.59, "optB88-vdW": 0.56, "RPBE": 0.55, "range": "0.04 eV, 7% of their mean size (0.03 eV without RPBE)"}, "reaction_energy_eV": {"rev-vdW-DF2": -0.25, "r²SCAN+rVV10": -0.22, "optB88-vdW": -0.26, "RPBE": -0.24, "range": "0.04 eV, 16% of their mean size (0.04 eV without RPBE)", "signs": "agree"}, "rates": {"about": "By transition-state theory, at kT/h over the highest in free energy of the top and the two sides, with no tunnelling, diffusion or count of equivalent paths. Where two fragments meet, a constant is per site, and is to be multiplied by both coverages. The adsorbate's atoms vibrate harmonically on a rigid slab, with imaginary modes and those under 50 cm⁻¹ raised to that, which understates the entropy of what is loosely bound.", "°C": [200, 300, 400], "forward": {"rev-vdW-DF2_zero_point_change_to_the_top_eV": -0.02, "rev-vdW-DF2_prefactor_over_the_top_at_300_°C_per_s": "5.1e+12", "log10_rate_constant_per_s": {"rev-vdW-DF2": [6.9, 8.0, 8.7], "r²SCAN+rVV10": [6.6, 7.7, 8.5], "optB88-vdW": [7.0, 8.0, 8.7], "RPBE": [7.1, 8.1, 8.8], "range": [0.5, 0.4, 0.3], "range_without_RPBE": [0.4, 0.3, 0.2]}}, "backward": {"rev-vdW-DF2_zero_point_change_to_the_top_eV": -0.02, "rev-vdW-DF2_prefactor_over_the_top_at_300_°C_per_s": "3.9e+12", "log10_rate_constant_per_s": {"rev-vdW-DF2": [4.1, 5.6, 6.7], "r²SCAN+rVV10": [4.1, 5.6, 6.6], "optB88-vdW": [4.0, 5.5, 6.6], "RPBE": [4.3, 5.8, 6.8], "range": [0.3, 0.3, 0.2], "range_without_RPBE": [0.1, 0.1, 0.1]}}}, "in_rev-vdW-DF2": {"apart": {"Ta(NH2)F2*": "Ta to 2 N and 4 Ta; F to 1 Ta; N to 1 Ta", "TaF2*": "Ta to 2 N and 4 Ta; F to 1 Ta", "NH2*": "N to 2 Ta"}, "along_the_path": {"before": {"eV_against_the_top_on_the_structures_mesh": -0.46, "parting_Ta1–N4_Å": 2.19, "bonded": "Ta to 2 N and 4 Ta; F to 1 Ta; N to 1 Ta"}, "top": {"eV_against_the_top_on_the_structures_mesh": 0.0, "parting_Ta1–N4_Å": 3.06, "bonded": "Ta to 2 N and 4 Ta; F to 1 Ta; N to 1 Ta"}, "after": {"eV_against_the_top_on_the_structures_mesh": -0.9, "parting_Ta1–N4_Å": 4.41, "bonded": "Ta to 2 N and 4 Ta; F to 1 Ta; N to 2 Ta"}}, "at_the_top": {"bonds_to_the_slab_Å": {"Ta1–N(s)": [1.96, 2.09], "Ta1–Ta(s)": [2.81, 3.06, 3.09, 3.37], "F2–Ta(s)": [2.08], "N4–Ta(s)": [2.07]}, "own_bonds_Å": {"Ta1–F2": 2.12, "Ta1–F3": 1.9, "N4–H5": 1.02, "N4–H6": 1.02}, "bader_charge_e": -0.04, "bader_charges_e": {"Ta1": 1.85, "F2": -0.73, "F3": -0.68, "N4": -1.24, "H5": 0.38, "H6": 0.38}, "work_function_eV": {"clean": 4.28, "with_it": 4.49}, "d_band_centre_of_the_bonded_atoms_when_clean_eV": 0.95, "largest_move_of_a_slab_atom_Å": 0.2, "wavenumbers_cm-1": "116i 65 102 125 167 180 190 256 352 415 525 602 613 645 666 1489 3372 3474", "structure_Å": "Ta1 0.00 0.00 1.04; F2 2.04 0.36 1.49; F3 -0.41 -0.08 2.90; N4 0.95 2.90 1.24; H5 0.36 3.37 1.93; H6 1.81 2.56 1.67; Ta(s) -1.58 0.25 -1.27; Ta(s) 0.38 2.82 -0.75; Ta(s) 0.40 -2.41 -0.85; N(s) 0.53 0.76 -0.83; Ta(s) 2.64 0.12 -0.50; N(s) -1.14 -1.33 0.17"}}, "run_times": ["a search for a fragment's poses with the learned potential PET-MAD (102 atoms): 488 s on 16 vCPUs (AMD EPYC).", "a search for a step's saddles with the learned potential PET-MAD (102 atoms): 1,286 s on 16 vCPUs (AMD EPYC).", "rev-vdW-DF2 search for a saddle and its ends in our DFT code, with the learned potential PET-MAD choosing the steps, 2 runs (102 atoms): 1,051 to 9,839 s each on 16 vCPUs (AMD EPYC, Intel Xeon).", "rev-vdW-DF2 relaxation of a slab in our DFT code (96 atoms): 72 s on 16 vCPUs (AMD EPYC).", "rev-vdW-DF2 single point on a slab in our DFT code, with a search for lower electronic states, 3 runs (96 to 102 atoms): 51 to 1,028 s each on 16 vCPUs (AMD EPYC, Intel Xeon).", "r²SCAN+rVV10 single point on a slab in our DFT code, with a search for lower electronic states, 2 runs (96 to 102 atoms): 386 to 514 s each on 16 vCPUs (AMD EPYC, Intel Xeon).", "optB88-vdW single point on a slab in our DFT code, with a search for lower electronic states, 2 runs (96 to 102 atoms): 78 to 120 s each on 16 vCPUs (AMD EPYC).", "RPBE single point on a slab in our DFT code, with a search for lower electronic states, 2 runs (96 to 102 atoms): 85 to 153 s each on 16 vCPUs (AMD EPYC, Intel Xeon).", "searches for saddles and their ends with a learned potential, and not DFT (102 atoms): 34 s on one shared H100.", "rev-vdW-DF2 force constants of an adsorbate by finite differences in our DFT code (102 atoms): 2,654 s on 16 vCPUs (Intel Xeon)."]}